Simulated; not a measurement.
{"formula": "C14H7N4O12Rb", "space_group": "P-1", "property": "spin–orbit splittings at the band edges", "method": {"name": "r²SCAN with spin–orbit coupling", "program": "dft", "known_error": "In our tests on 11 semiconductors with no atom heavier than tellurium, r²SCAN's split-off energies were typically 5% under the measured ones (in Carrier and Wei, arXiv:cond-mat/0403409), while its gaps are usually too narrow, and its spin splittings have had only one test against measurement (Sakano et al., arXiv:1205.3005)."}, "notes": ["The bands, and so the gap, were made self-consistent with spin–orbit coupling, with no atom moved.", "The crystal has an inversion, which with time reversal keeps every level twofold, so no band's spins are split.", "Coordinates of k are in the reciprocal axes of the conventional cell.", "The remaining notes are on the crystal's structure and ground state.", "The gap in r²SCAN+rVV10 is typically 20 to 30% too narrow, by our tests."], "structure": {"cell": {"a": 9.187, "b": 9.38, "c": 11.234, "alpha": 69.32, "beta": 84.05, "gamma": 69.27}, "sites": [["Rb", "2i", 0.0967, 0.2364, 0.1334], ["C", "2i", 0.021, 0.4177, 0.7836], ["C", "2i", 0.0407, 0.3022, 0.6096], ["C", "2i", 0.1108, 0.3062, 0.7118], ["C", "2i", 0.1204, 0.1884, 0.5524], ["C", "2i", 0.2614, 0.2016, 0.7512], ["C", "2i", 0.2689, 0.0795, 0.5911], ["C", "2i", 0.2884, 0.5373, 0.9766], ["C", "2i", 0.3373, 0.0908, 0.69], ["C", "2i", 0.3686, 0.6209, 0.2817], ["C", "2i", 0.3705, 0.7196, 0.1574], ["C", "2i", 0.4005, 0.582, 0.76], ["C", "2i", 0.4022, 0.4783, 0.8848], ["C", "2i", 0.4846, 0.675, 0.0738], ["C", "2i", 0.4857, 0.4711, 0.3207], ["O", "2i", 0.0871, 0.423, 0.8722], ["O", "2i", 0.0798, 0.714, 0.595], ["O", "2i", 0.1106, 0.0671, 0.4086], ["O", "2i", 0.1213, 0.5027, 0.252], ["O", "2i", 0.1333, 0.8989, 0.1833], ["O", "2i", 0.2036, 0.6792, 0.9482], ["O", "2i", 0.2517, 0.9694, 0.0068], ["O", "2i", 0.2961, 0.4257, 0.0877], ["O", "2i", 0.3744, 0.4162, 0.5172], ["O", "2i", 0.4096, 0.7624, 0.5076], ["O", "2i", 0.4398, 1.0024, 0.1871], ["O", "2i", 0.44, 0.1176, 0.3233], ["N", "2i", 0.0447, 0.1803, 0.448], ["N", "2i", 0.243, 0.8735, 0.1122], ["N", "2i", 0.497, 0.9825, 0.729], ["N", "2i", 0.4836, 0.3669, 0.4525], ["H", "2i", 0.075, 0.6141, 0.4238], ["H", "2i", 0.2153, 0.4673, 0.1563], ["H", "2i", 0.3173, 0.2059, 0.8292], ["H", "2i", 0.2804, 0.6596, 0.3457], ["H", "2i", 0.3285, -0.0085, 0.5455], ["H", "2i", 0.3121, 0.7008, 0.7274], ["H", "2i", 0.482, 0.756, 0.9772]], "relaxed_in": "r²SCAN+rVV10", "starting_structure": "a measured one from the Crystallography Open Database"}, "values": {"r²SCAN_gap_without_the_coupling_eV": 2.32, "r²SCAN_gap_with_the_coupling_eV": 2.32, "valence_top_at": "zone-boundary point k = (0.5, 0, 0)", "conduction_bottom_at": "near k = (0.04, 0.22, −0.16)", "valence_spin_splitting_meV": 0, "valence_spin_splitting_coefficient_α_eV_Å": 0, "conduction_spin_splitting_meV": 0, "conduction_spin_splitting_coefficient_α_eV_Å": 0}, "ground_state": {"method": "r²SCAN+rVV10", "program": "dft", "energy_above_hull_meV_per_atom": 505, "magnetic_order": "none"}, "notes_on_the_results": {"notes": ["Without the coupling, neither edge is a threefold level that lies clear of the other bands, so no split-off energy is given.", "The remaining notes are on the crystal's structure and ground state.", "Its volume ends 8% smaller than in the measured structure from which it began. The calculation leaves out thermal and zero-point expansion."]}, "run_times": {"this_property": ["r²SCAN single point, 2 runs (76 atoms): 9 s (12 k-points) and 35 s (48 k-points) on 16 vCPUs (AMD EPYC).", "r²SCAN single point with band energies, 3 runs (76 atoms, 12 k-points): from 20 s (bands at 15 k-points) to 50 s (bands at 94 k-points) on 16 vCPUs (AMD EPYC), summing to 1.9 min.", "r²SCAN+SOC single point with band energies (76 atoms, 12 k-points, with a search for the band edges over many further k-points): 45 s on 16 vCPUs (AMD EPYC).", "Together these used 54 vCPU-minutes."]}}